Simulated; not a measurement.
{"formula": "C21H12", "space_group": "R3c", "property": "orbital make-up of the electronic states", "method": {"name": "r²SCAN+rVV10, with Löwdin's projections of the states", "program": "our DFT code", "known_error": "In our tests on 61 crystals, our DFT code and VASP agreed within 0.05 eV on a centre and 1 point on a share nine times in ten, but another choice of orbitals often changes a share by 10 to 60% of itself, and typically moves a centre by 0.1 eV, or by 0.3 for an early metal's d and 0.7 for a metal's p."}, "notes": ["Our DFT code projects the states on free atoms' orbitals, made orthogonal by Löwdin's method, and our own script averages over energy, so counts and shares are approximate.", "A shell's centre is the mean energy of the middle 80% of its filled states, over all its element's atoms, and its marks are the means around their 10% and 90% points. Its count includes its share of the bonds, so a formally empty shell has one too.", "Energies are from the valence-band top, and states are counted down to −12 eV, or −17 for C 2p. A shell may have gaps between its marks, so its centre is a mean and needn't be a level. Weight in a distant band can pull a mark far out, and the centre too.", "The shares of the highest filled and the lowest empty state are means over any states that are degenerate with them. Those within 0.3 eV can differ, since a flatter band nearby can outweigh that state.", "The rest of the states lies in shells that aren't named, such as most elements' outer s, or in no orbital, as between the atoms.", "The remaining notes are on the crystal's structure and ground state.", "In a crystal of molecules, the gap in r²SCAN+rVV10 was typically 35 to 45% narrower than by G₀W₀ in our tests."], "values": {"filled_shells": {"C 2p": {"electrons_per_atom": 3.0, "centre_eV": -5.53, "lower_mark_eV": -11.9, "upper_mark_eV": -1.4}, "H 1s": {"electrons_per_atom": 0.7, "centre_eV": -5.81, "lower_mark_eV": -9.7, "upper_mark_eV": -3.0}}, "shares_within_0.3_eV_of_the_valence_band_top_percent": {"C 2p": 97, "H 1s": 3, "the rest": 1}, "shares_within_0.3_eV_of_the_conduction_band_bottom_percent": {"C 2p": 89, "H 1s": 5, "the rest": 6}, "shares_of_the_highest_filled_state_percent": {"C 2p": 97, "H 1s": 3, "the rest": 1}, "shares_of_the_lowest_empty_state_percent": {"C 2p": 87, "H 1s": 7, "the rest": 6}}, "structure": {"cell": {"a": 16.435, "c": 7.479}, "sites": [["C", "18b", 0.0098, 0.2037, 0], ["C", "18b", 0.0401, 0.223, 0.5275], ["C", "18b", 0.0449, 0.0984, 0.3787], ["C", "18b", 0.0916, 0.1857, 0.9619], ["C", "18b", 0.0985, 0.0464, 0.8787], ["C", "18b", 0.1638, 0.4371, 0.1937], ["C", "18b", 0.1853, 0.0778, 0.9609], ["H", "18b", 0.0102, 0.2243, 0.1393], ["H", "18b", 0.0137, 0.2605, 0.9165], ["H", "18b", 0.0442, 0.4506, 0.266], ["H", "18b", 0.1351, 0.371, 0.2658]], "relaxed_in": "r²SCAN+rVV10", "starting_structure": "a measured one from the Crystallography Open Database"}, "ground_state": {"method": "r²SCAN+rVV10", "program": "our DFT code", "energy_above_hull_meV_per_atom": 208, "magnetic_order": "none"}, "run_times": {"this_property": ["Our DFT code, r²SCAN+rVV10 single point with density of states (66 atoms, 4×4×4 k-mesh, 9×9×9 k-mesh for the density of states): 2.1 min on 16 vCPUs (AMD EPYC)."]}}